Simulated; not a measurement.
{"formula": "SrPbI4", "space_group": "P2/m", "property": "electric field gradients and quadrupole couplings", "method": {"name": "r²SCAN+rVV10", "program": "dft", "known_error": "In our tests on 74 crystals, 83 quadrupole couplings of various elements lay typically 10% from the measured ones, and within 25% four times in five, though small ones can be far off."}, "notes": ["The gradients are for atoms at rest. Vzz is the tensor's principal value of largest size. A coupling is the size of eQVzz/h, for the isotope's tabulated quadrupole moment Q (Stone, IAEA, INDC(NDS)-0833, 2021). A site's number counts its element's sites in the structure's order.", "Spin–orbit coupling is left out, which can move the gradients at and beside Pb and I. In our tests it moved some heavy elements' by next to nothing, and Bi's in Bi₂Se₃ by over half.", "We haven't compared a gradient at Pb with measurement, so the known error doesn't cover it.", "The remaining notes are on the crystal's structure and ground state.", "Without spin–orbit coupling, the gap in r²SCAN+rVV10 of a halide of Tl or Pb is typically about 10% too narrow.", "With spin–orbit coupling a gap in r²SCAN+rVV10 is usually too narrow, so it needn't be nearer the real one than the gap without."], "structure": {"cell": {"a": 6.992, "b": 4.652, "c": 8.087, "beta": 90.17}, "sites": [["Sr", "1a", 0, 0, 0], ["Pb", "1f", 0, 0.5, 0.5], ["I", "2m", 0.2616, 0, 0.3365], ["I", "2n", 0.2636, 0.5, 0.8302]], "relaxed_in": "r²SCAN+rVV10", "starting_structure": "a calculated one from the Alexandria database"}, "values": {"sites": {"Sr": {"Vzz_1e21_V_per_m2": 0.74, "asymmetry": 0.53, "isotope": "87Sr", "quadrupole_coupling_size_MHz": 5.49, "highest_NQR_line_MHz": 0.894}, "Pb": {"Vzz_1e21_V_per_m2": 1.89, "asymmetry": 0.66}, "I1": {"Vzz_1e21_V_per_m2": -12.2, "asymmetry": 0.22, "Vzz_axis": "towards a neighbouring Sr", "isotope": "127I", "quadrupole_coupling_size_MHz": 203, "highest_NQR_line_MHz": 60.3}, "I2": {"Vzz_1e21_V_per_m2": 12.0, "asymmetry": 0.01, "Vzz_axis": "towards a neighbouring Pb", "isotope": "127I", "quadrupole_coupling_size_MHz": 199, "highest_NQR_line_MHz": 59.7}}}, "ground_state": {"method": "r²SCAN+rVV10", "program": "dft", "energy_above_hull_meV_per_atom": 7, "magnetic_order": "none"}, "notes_on_the_results": {"notes": ["By Löwdin's projections, I1's p orbital along the axis of Vzz holds 1.84 electrons, and the two across it 1.73 each on average; I2's p orbital along the axis of Vzz holds 1.70 electrons, and the two across it 1.81 each on average. These counts move charge from anions to cations, so they compare only between sites with like neighbours, and to about 0.03 electron. In our tests an imbalance of under 0.2 electron followed the gradient poorly."]}, "run_times": {"this_property": ["r²SCAN+rVV10 single point with electric field gradients (6 atoms, 144 k-points): 24 s on 4 vCPUs (Intel Xeon).", "r²SCAN+rVV10 single point (6 atoms, 144 k-points): 32 s on 4 vCPUs (Intel Xeon).", "Together these used 3.7 vCPU-minutes."]}}